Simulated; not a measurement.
{"formula": "Nd2CuO4", "space_group": "I4/mmm", "property": "the gap and the moments in a hybrid functional", "method": {"name": "a hybrid functional, starting from the crystal as relaxed in r²SCAN+U (U = 3 eV on Cu)", "program": "dft", "settings": {"hybrid": "PBE0"}, "run_in": "PBE0", "as_run": ["The DFT code calculated the crystal as relaxed in r²SCAN+U, with no atom moved and in its magnetic order, in PBE0, which has 25% exact exchange at every range, with the rest of exchange and correlation from PBE."], "in_general": "Bands and any moments are made self-consistent in the hybrid from the ground state's magnetic order, with atoms held and without spin–orbit coupling. The less a crystal screens, the more exact exchange it needs. In our tests against 125 nonmagnetic solids' measured gaps, HSE06 was mostly nearer where PBE0 gave under 5 eV, which averaged 0.5 too wide. PBE0 was nearer above. Beyond 6.5 eV both fell short. The DFT code gives the levels and the moments, and our own scripts find the band edges among them.", "caveats": ["The 4f electrons of Nd are held in the core, so these bands lack their levels, some of which may really lie inside a gap.", "Our PAW files hold the 4f electrons of Nd in the core, as those of a trivalent ion, so its 4f moments and levels are left out unless a method treats that shell by name."]}, "notes": ["The DFT code calculated the crystal as relaxed in r²SCAN+U, with no atom moved and in its magnetic order, in PBE0, which has 25% exact exchange at every range, with the rest of exchange and correlation from PBE.", "The 4f electrons of Nd are held in the core, so these bands lack their levels, some of which may really lie inside a gap."], "structure": {"cell": {"a": 3.957, "c": 12.247}, "sites": [["Nd", "4e", 0, 0, 0.351], ["Cu", "2a", 0, 0, 0], ["O", "4c", 0, 0.5, 0], ["O", "4d", 0, 0.5, 0.25]], "relaxed_in": "r²SCAN+U (U = 3 eV on Cu)", "starting_structure": "a measured one from the Crystallography Open Database"}, "values": {"band_gap_by_PBE0_in_eV": 3.08}, "notes_on_the_results": {"notes": ["Band gap (PBE0): 3.08 eV, indirect. The least direct gap is 3.51 eV. That is in the zone of the magnetic cell, which is twice as large as the crystal's primitive cell and folds its bands. r²SCAN+U's own gap is 0.85 eV, and its least direct gap is 1.20 eV.", "Moments in PBE0: Cu 0.66 (0.56 before) μB, with a net moment of 0.00 μB per formula unit."]}, "run_times": {"this_calculation": ["PBE0 single point (14 atoms, 36 k-points, spin-polarised): 76 s on 16 vCPUs (Intel Xeon).", "PBE0 single point with band energies (14 atoms, 36 k-points, bands at 6 k-points, spin-polarised): 5.0 min on 16 vCPUs (Intel Xeon).", "Together these used 1.7 vCPU-hours."]}}